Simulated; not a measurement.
{"series": "A free film of a compound in the phase non-polar orthorhombic (Pbcn) with (111) faces, 5 layers of cations thick, at its crystal's own lattice, with 2 × (O replaced by NH) on each face of the cell", "what_changes": "the compound", "about": "These values are gathered from the members' own records, and the series may have further members that aren't given here. A pair of members is compared in the methods that have both. The methods disagree on it if two put it in opposite orders, each by more than any stated margin, and it's otherwise too close to tell if one is within that margin. Signs are counted likewise. A percentage is null where the mean size is within the margin. Agreement between methods doesn't show that they're right.", "quantities": [{"quantity": "the mean surface energy of its two faces, against free NH3 and H2O at 0 K, in J/m²", "methods_and_checks": ["Single points, in VASP unless another code is named, on r²SCAN+rVV10 structures that the learned potential PET-MAD searched, at 0 K with static nuclei. One-shot HSE06 is HSE06's energy and levels on r²SCAN+rVV10's orbitals, without self-consistency. It hasn't been checked against measurements. A search with twice the effort, from another seed, found a lower form, by over 0.02 J/m², in 3 of 34 films with an ending or moved ions that keep their phase. The largest gain was 0.09 J/m², or 8% of their mean surface energy. The records give the forms so found, but a film with no such start may have missed as much."], "members": [{"member": "HfO2", "note": "A film that we count as having left this phase is 0.32 J/m² lower in r²SCAN+rVV10. Any faces with which it leaves its phase are passed over, so its faces needn't be those that it has at other thicknesses. The bare film that its change counts from is only metastable, 0.27 J/m² over one that has left the phase, in r²SCAN+rVV10.", "r²SCAN+rVV10": 2.425, "r²SCAN": 2.246, "PBEsol": 2.018, "LDA": 2.193, "one-shot HSE06": 2.082}, {"member": "ZrO2", "note": "A film that we count as having left this phase is 0.30 J/m² lower in r²SCAN+rVV10. ZrO2's free Pbcn crystal isn't quite a minimum in r²SCAN+rVV10. Any faces with which it leaves its phase are passed over, so its faces needn't be those that it has at other thicknesses. It may be partway to the tetragonal (P4₂/nmc) phase, whose crystal, turned and evenly strained, fits its middle better than its own does: the atoms are a root-mean-square 0.21 Å off, against 0.24. The bare film that its change counts from is only metastable, 0.29 J/m² over one that has left the phase, in r²SCAN+rVV10.", "r²SCAN+rVV10": 2.211, "r²SCAN": 2.082, "PBEsol": 1.868, "LDA": 1.988, "one-shot HSE06": 2.041}, {"member": "Hf0.5Zr0.5O2", "note": "A film that we count as having left this phase is 0.37 J/m² lower in r²SCAN+rVV10. Any faces with which it leaves its phase are passed over, so its faces needn't be those that it has at other thicknesses. The bare film that its change counts from is only metastable, 0.29 J/m² over one that has left the phase, in r²SCAN+rVV10.", "r²SCAN+rVV10": 2.356, "r²SCAN": 2.185, "PBEsol": 1.983, "LDA": 2.166, "one-shot HSE06": 2.059}], "agreement": {"margin": 0.02, "all methods": {"on_each_member's_sign": {"agree": 3, "disagree": 0}, "on_each_pair's_order": {"agree": 2, "disagree": 0, "too_close_to_tell": 1}}, "r²SCAN against r²SCAN+rVV10": {"on_each_member's_sign": {"agree": 3, "disagree": 0}, "on_each_pair's_order": {"agree": 3, "disagree": 0}, "mean_difference": -0.16, "mean_absolute_difference_as_percent_of_the_mean_size": 6.9, "mean_absolute_difference_in_changes_between_members_as_percent_of_their_mean_size": 23.4}, "PBEsol against r²SCAN+rVV10": {"on_each_member's_sign": {"agree": 3, "disagree": 0}, "on_each_pair's_order": {"agree": 3, "disagree": 0}, "mean_difference": -0.374, "mean_absolute_difference_as_percent_of_the_mean_size": 16.1, "mean_absolute_difference_in_changes_between_members_as_percent_of_their_mean_size": 29.9}, "LDA against r²SCAN+rVV10": {"on_each_member's_sign": {"agree": 3, "disagree": 0}, "on_each_pair's_order": {"agree": 3, "disagree": 0}, "mean_difference": -0.215, "mean_absolute_difference_as_percent_of_the_mean_size": 9.2, "mean_absolute_difference_in_changes_between_members_as_percent_of_their_mean_size": 19.6}, "one-shot HSE06 against r²SCAN+rVV10": {"on_each_member's_sign": {"agree": 3, "disagree": 0}, "on_each_pair's_order": {"agree": 2, "disagree": 0, "too_close_to_tell": 1}, "mean_difference": -0.27, "mean_absolute_difference_as_percent_of_the_mean_size": 11.6, "mean_absolute_difference_in_changes_between_members_as_percent_of_their_mean_size": 80.8}}}, {"quantity": "the film's energy over the compound's usual crystal, against free NH3 and H2O at 0 K, in meV per cation", "methods_and_checks": ["Single points, in VASP unless another code is named, on r²SCAN+rVV10 structures that the learned potential PET-MAD searched, at 0 K with static nuclei. One-shot HSE06 is HSE06's energy and levels on r²SCAN+rVV10's orbitals, without self-consistency. It hasn't been checked against measurements. A search with twice the effort, from another seed, found a lower form, by over 0.02 J/m², in 3 of 34 films with an ending or moved ions that keep their phase. The largest gain was 0.09 J/m², or 8% of their mean surface energy. The records give the forms so found, but a film with no such start may have missed as much."], "members": [{"member": "HfO2", "note": "A film that we count as having left this phase is 0.32 J/m² lower in r²SCAN+rVV10. Any faces with which it leaves its phase are passed over, so its faces needn't be those that it has at other thicknesses. The bare film that its change counts from is only metastable, 0.27 J/m² over one that has left the phase, in r²SCAN+rVV10.", "r²SCAN+rVV10": 848.7, "r²SCAN": 767.3, "PBEsol": 739.3, "LDA": 843.3, "one-shot HSE06": 690.6}, {"member": "ZrO2", "note": "A film that we count as having left this phase is 0.30 J/m² lower in r²SCAN+rVV10. ZrO2's free Pbcn crystal isn't quite a minimum in r²SCAN+rVV10. Any faces with which it leaves its phase are passed over, so its faces needn't be those that it has at other thicknesses. It may be partway to the tetragonal (P4₂/nmc) phase, whose crystal, turned and evenly strained, fits its middle better than its own does: the atoms are a root-mean-square 0.21 Å off, against 0.24. The bare film that its change counts from is only metastable, 0.29 J/m² over one that has left the phase, in r²SCAN+rVV10.", "r²SCAN+rVV10": 807.6, "r²SCAN": 752.2, "PBEsol": 721.4, "LDA": 796.1, "one-shot HSE06": 722.7}, {"member": "Hf0.5Zr0.5O2", "note": "A film that we count as having left this phase is 0.37 J/m² lower in r²SCAN+rVV10. Any faces with which it leaves its phase are passed over, so its faces needn't be those that it has at other thicknesses. The bare film that its change counts from is only metastable, 0.29 J/m² over one that has left the phase, in r²SCAN+rVV10.", "r²SCAN+rVV10": 843.2, "r²SCAN": 766.9, "PBEsol": 744.7, "LDA": 848.3, "one-shot HSE06": 703.8}], "agreement": {"margin": 3.0, "all methods": {"on_each_member's_sign": {"agree": 3, "disagree": 0}, "on_each_pair's_order": {"agree": 0, "disagree": 3}}, "r²SCAN against r²SCAN+rVV10": {"on_each_member's_sign": {"agree": 3, "disagree": 0}, "on_each_pair's_order": {"agree": 2, "disagree": 0, "too_close_to_tell": 1}, "mean_difference": -71.0, "mean_absolute_difference_as_percent_of_the_mean_size": 8.5, "mean_absolute_difference_in_changes_between_members_as_percent_of_their_mean_size": 63.3}, "PBEsol against r²SCAN+rVV10": {"on_each_member's_sign": {"agree": 3, "disagree": 0}, "on_each_pair's_order": {"agree": 2, "disagree": 1}, "mean_difference": -98.0, "mean_absolute_difference_as_percent_of_the_mean_size": 11.8, "mean_absolute_difference_in_changes_between_members_as_percent_of_their_mean_size": 56.4}, "LDA against r²SCAN+rVV10": {"on_each_member's_sign": {"agree": 3, "disagree": 0}, "on_each_pair's_order": {"agree": 2, "disagree": 1}, "mean_difference": -3.93, "mean_absolute_difference_as_percent_of_the_mean_size": 0.9, "mean_absolute_difference_in_changes_between_members_as_percent_of_their_mean_size": 40.4}, "one-shot HSE06 against r²SCAN+rVV10": {"on_each_member's_sign": {"agree": 3, "disagree": 0}, "on_each_pair's_order": {"agree": 0, "disagree": 3}, "mean_difference": -127.0, "mean_absolute_difference_as_percent_of_the_mean_size": 15.3, "mean_absolute_difference_in_changes_between_members_as_percent_of_their_mean_size": 178.1}}}, {"quantity": "the film's gap, in eV", "methods_and_checks": ["Single points, in VASP unless another code is named, on r²SCAN+rVV10 structures that the learned potential PET-MAD searched, at 0 K with static nuclei. One-shot HSE06 is HSE06's energy and levels on r²SCAN+rVV10's orbitals, without self-consistency. The crystals' ionisation energies in HSE06, one-shot or self-consistent, against 9 from photoemission on oxides and GaN: 7% off on average (our mark is 10%), and 3 are too large in size; the changes between them are 71% off (mark 50%), and 24 of 27 go the right way. This missed our marks. A search with twice the effort, from another seed, found a lower form, by over 0.02 J/m², in 3 of 34 films with an ending or moved ions that keep their phase. The largest gain was 0.09 J/m², or 8% of their mean surface energy. The records give the forms so found, but a film with no such start may have missed as much. With hydrogen on the faces, the levels depend on which of several nearly tied arrangements is lowest. In 33 of our first 94 watered films with several forms, those within 0.1 eV of each other differed by over 0.5 eV in the vacuum's step, and by up to 1.9 eV, or 30% of an ionisation energy. One-shot gaps are wider than self-consistent ones by 10% in TiO2, 32% in CeO2, and within 5% of them in our other compounds that had both."], "members": [{"member": "HfO2", "note": "A film that we count as having left this phase is 0.32 J/m² lower in r²SCAN+rVV10. Any faces with which it leaves its phase are passed over, so its faces needn't be those that it has at other thicknesses. The bare film that its change counts from is only metastable, 0.27 J/m² over one that has left the phase, in r²SCAN+rVV10.", "r²SCAN+rVV10": 3.82, "one-shot HSE06": 4.73}, {"member": "ZrO2", "note": "A film that we count as having left this phase is 0.30 J/m² lower in r²SCAN+rVV10. ZrO2's free Pbcn crystal isn't quite a minimum in r²SCAN+rVV10. Any faces with which it leaves its phase are passed over, so its faces needn't be those that it has at other thicknesses. It may be partway to the tetragonal (P4₂/nmc) phase, whose crystal, turned and evenly strained, fits its middle better than its own does: the atoms are a root-mean-square 0.21 Å off, against 0.24. The bare film that its change counts from is only metastable, 0.29 J/m² over one that has left the phase, in r²SCAN+rVV10.", "r²SCAN+rVV10": 3.86, "one-shot HSE06": 4.86}, {"member": "Hf0.5Zr0.5O2", "note": "A film that we count as having left this phase is 0.37 J/m² lower in r²SCAN+rVV10. Any faces with which it leaves its phase are passed over, so its faces needn't be those that it has at other thicknesses. The bare film that its change counts from is only metastable, 0.29 J/m² over one that has left the phase, in r²SCAN+rVV10.", "r²SCAN+rVV10": 3.95, "one-shot HSE06": 4.99}], "agreement": {"margin": 0.05, "one-shot HSE06 against r²SCAN+rVV10": {"on_each_member's_sign": {"agree": 3, "disagree": 0}, "on_each_pair's_order": {"agree": 2, "disagree": 0, "too_close_to_tell": 1}, "mean_difference": 0.983, "mean_absolute_difference_as_percent_of_the_mean_size": 25.4, "mean_absolute_difference_in_changes_between_members_as_percent_of_their_mean_size": 100.0}}}, {"quantity": "the crystal's ionisation energy through the film's faces, as their mean, in eV", "methods_and_checks": ["Single points, in VASP unless another code is named, on r²SCAN+rVV10 structures that the learned potential PET-MAD searched, at 0 K with static nuclei. One-shot HSE06 is HSE06's energy and levels on r²SCAN+rVV10's orbitals, without self-consistency. The crystals' ionisation energies in HSE06, one-shot or self-consistent, against 9 from photoemission on oxides and GaN: 7% off on average (our mark is 10%), and 3 are too large in size; the changes between them are 71% off (mark 50%), and 24 of 27 go the right way. This missed our marks. A search with twice the effort, from another seed, found a lower form, by over 0.02 J/m², in 3 of 34 films with an ending or moved ions that keep their phase. The largest gain was 0.09 J/m², or 8% of their mean surface energy. The records give the forms so found, but a film with no such start may have missed as much. With hydrogen on the faces, the levels depend on which of several nearly tied arrangements is lowest. In 33 of our first 94 watered films with several forms, those within 0.1 eV of each other differed by over 0.5 eV in the vacuum's step, and by up to 1.9 eV, or 30% of an ionisation energy. One-shot gaps are wider than self-consistent ones by 10% in TiO2, 32% in CeO2, and within 5% of them in our other compounds that had both."], "members": [{"member": "HfO2", "note": "A film that we count as having left this phase is 0.32 J/m² lower in r²SCAN+rVV10. Any faces with which it leaves its phase are passed over, so its faces needn't be those that it has at other thicknesses. The bare film that its change counts from is only metastable, 0.27 J/m² over one that has left the phase, in r²SCAN+rVV10.", "r²SCAN+rVV10": 6.93, "one-shot HSE06": 7.66}, {"member": "ZrO2", "note": "A film that we count as having left this phase is 0.30 J/m² lower in r²SCAN+rVV10. ZrO2's free Pbcn crystal isn't quite a minimum in r²SCAN+rVV10. Any faces with which it leaves its phase are passed over, so its faces needn't be those that it has at other thicknesses. It may be partway to the tetragonal (P4₂/nmc) phase, whose crystal, turned and evenly strained, fits its middle better than its own does: the atoms are a root-mean-square 0.21 Å off, against 0.24. The bare film that its change counts from is only metastable, 0.29 J/m² over one that has left the phase, in r²SCAN+rVV10.", "r²SCAN+rVV10": 6.89, "one-shot HSE06": 7.64}, {"member": "Hf0.5Zr0.5O2", "note": "A film that we count as having left this phase is 0.37 J/m² lower in r²SCAN+rVV10. Any faces with which it leaves its phase are passed over, so its faces needn't be those that it has at other thicknesses. The bare film that its change counts from is only metastable, 0.29 J/m² over one that has left the phase, in r²SCAN+rVV10.", "r²SCAN+rVV10": 6.83, "one-shot HSE06": 7.58}], "agreement": {"margin": 0.05, "one-shot HSE06 against r²SCAN+rVV10": {"on_each_member's_sign": {"agree": 3, "disagree": 0}, "on_each_pair's_order": {"agree": 2, "disagree": 0, "too_close_to_tell": 1}, "mean_difference": 0.743, "mean_absolute_difference_as_percent_of_the_mean_size": 10.8, "mean_absolute_difference_in_changes_between_members_as_percent_of_their_mean_size": 20.0}}}, {"quantity": "the energy of the change from the bare film, against free NH3 and H2O at 0 K, in eV for each (O replaced by NH)", "methods_and_checks": ["Single points, in VASP unless another code is named, on r²SCAN+rVV10 structures that the learned potential PET-MAD searched, at 0 K with static nuclei. One-shot HSE06 is HSE06's energy and levels on r²SCAN+rVV10's orbitals, without self-consistency. It hasn't been checked against measurements. A search with twice the effort, from another seed, found a lower form, by over 0.02 J/m², in 3 of 34 films with an ending or moved ions that keep their phase. The largest gain was 0.09 J/m², or 8% of their mean surface energy. The records give the forms so found, but a film with no such start may have missed as much."], "members": [{"member": "HfO2", "note": "A film that we count as having left this phase is 0.32 J/m² lower in r²SCAN+rVV10. Any faces with which it leaves its phase are passed over, so its faces needn't be those that it has at other thicknesses. The bare film that its change counts from is only metastable, 0.27 J/m² over one that has left the phase, in r²SCAN+rVV10.", "r²SCAN+rVV10": 1.079, "r²SCAN": 1.139, "PBEsol": 0.972, "LDA": 0.932, "one-shot HSE06": 1.091}, {"member": "ZrO2", "note": "A film that we count as having left this phase is 0.30 J/m² lower in r²SCAN+rVV10. ZrO2's free Pbcn crystal isn't quite a minimum in r²SCAN+rVV10. Any faces with which it leaves its phase are passed over, so its faces needn't be those that it has at other thicknesses. It may be partway to the tetragonal (P4₂/nmc) phase, whose crystal, turned and evenly strained, fits its middle better than its own does: the atoms are a root-mean-square 0.21 Å off, against 0.24. The bare film that its change counts from is only metastable, 0.29 J/m² over one that has left the phase, in r²SCAN+rVV10.", "r²SCAN+rVV10": 1.017, "r²SCAN": 1.142, "PBEsol": 0.943, "LDA": 0.803, "one-shot HSE06": 1.236}, {"member": "Hf0.5Zr0.5O2", "note": "A film that we count as having left this phase is 0.37 J/m² lower in r²SCAN+rVV10. Any faces with which it leaves its phase are passed over, so its faces needn't be those that it has at other thicknesses. The bare film that its change counts from is only metastable, 0.29 J/m² over one that has left the phase, in r²SCAN+rVV10.", "r²SCAN+rVV10": 1.122, "r²SCAN": 1.182, "PBEsol": 1.03, "LDA": 1.001, "one-shot HSE06": 1.164}], "agreement": {"margin": 0.03, "all methods": {"on_each_member's_sign": {"agree": 3, "disagree": 0}, "on_each_pair's_order": {"agree": 1, "disagree": 2}}, "r²SCAN against r²SCAN+rVV10": {"on_each_member's_sign": {"agree": 3, "disagree": 0}, "on_each_pair's_order": {"agree": 2, "disagree": 0, "too_close_to_tell": 1}, "mean_difference": 0.0817, "mean_absolute_difference_as_percent_of_the_mean_size": 7.6, "mean_absolute_difference_in_changes_between_members_as_percent_of_their_mean_size": 61.9}, "PBEsol against r²SCAN+rVV10": {"on_each_member's_sign": {"agree": 3, "disagree": 0}, "on_each_pair's_order": {"agree": 2, "disagree": 0, "too_close_to_tell": 1}, "mean_difference": -0.091, "mean_absolute_difference_as_percent_of_the_mean_size": 8.5, "mean_absolute_difference_in_changes_between_members_as_percent_of_their_mean_size": 31.4}, "LDA against r²SCAN+rVV10": {"on_each_member's_sign": {"agree": 3, "disagree": 0}, "on_each_pair's_order": {"agree": 3, "disagree": 0}, "mean_difference": -0.161, "mean_absolute_difference_as_percent_of_the_mean_size": 15.0, "mean_absolute_difference_in_changes_between_members_as_percent_of_their_mean_size": 88.6}, "one-shot HSE06 against r²SCAN+rVV10": {"on_each_member's_sign": {"agree": 3, "disagree": 0}, "on_each_pair's_order": {"agree": 1, "disagree": 2}, "mean_difference": 0.091, "mean_absolute_difference_as_percent_of_the_mean_size": 8.5, "mean_absolute_difference_in_changes_between_members_as_percent_of_their_mean_size": 197.1}}}, {"quantity": "the mean surface stress, in N/m", "methods_and_checks": ["Single points, in VASP unless another code is named, on r²SCAN+rVV10 structures that the learned potential PET-MAD searched, at 0 K with static nuclei. One-shot HSE06 is HSE06's energy and levels on r²SCAN+rVV10's orbitals, without self-consistency. It hasn't been checked against measurements. A search with twice the effort, from another seed, found a lower form, by over 0.02 J/m², in 3 of 34 films with an ending or moved ions that keep their phase. The largest gain was 0.09 J/m², or 8% of their mean surface energy. The records give the forms so found, but a film with no such start may have missed as much."], "members": [{"member": "HfO2", "note": "A film that we count as having left this phase is 0.32 J/m² lower in r²SCAN+rVV10. Any faces with which it leaves its phase are passed over, so its faces needn't be those that it has at other thicknesses. The bare film that its change counts from is only metastable, 0.27 J/m² over one that has left the phase, in r²SCAN+rVV10.", "r²SCAN+rVV10": 1.93}, {"member": "ZrO2", "note": "A film that we count as having left this phase is 0.30 J/m² lower in r²SCAN+rVV10. ZrO2's free Pbcn crystal isn't quite a minimum in r²SCAN+rVV10. Any faces with which it leaves its phase are passed over, so its faces needn't be those that it has at other thicknesses. It may be partway to the tetragonal (P4₂/nmc) phase, whose crystal, turned and evenly strained, fits its middle better than its own does: the atoms are a root-mean-square 0.21 Å off, against 0.24. The bare film that its change counts from is only metastable, 0.29 J/m² over one that has left the phase, in r²SCAN+rVV10.", "r²SCAN+rVV10": 4.4}, {"member": "Hf0.5Zr0.5O2", "note": "A film that we count as having left this phase is 0.37 J/m² lower in r²SCAN+rVV10. Any faces with which it leaves its phase are passed over, so its faces needn't be those that it has at other thicknesses. The bare film that its change counts from is only metastable, 0.29 J/m² over one that has left the phase, in r²SCAN+rVV10.", "r²SCAN+rVV10": 2.95}]}]}